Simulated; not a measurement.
{"title": "HF breaking the Si–N back bond of (*N)₃SiF, with NH₃ as the proton's relay, on β-Si₃N₄(10-10) with 4.5 NH₂ and 4.5 NH per nm²", "sort": "cleavage of a back bond", "process": "chemical etching, by neutral molecules or atoms in a vacuum, with no ions, light or solvent", "equation": "(*N)₃SiF + HF(g) + NH₃(g) → (*N)₂SiF₂ + *NH + NH₃(g)", "notation": "A star marks an atom that is bound to the rest of the solid, a dot a dangling bond, and (g) one molecule or atom in the gas.", "surface": "β-Si₃N₄(10-10) with 4.5 NH₂ and 4.5 NH per nm². On the reacting Si atom, F took the place of NH₂.", "molecules": ["HF, hydrogen fluoride", "NH₃, ammonia"], "series": [{"series": "A molecule breaks one of a surface atom's bonds (the etchant: HF; the surface: β-Si₃N₄(10-10) with 4.5 NH₂ and 4.5 NH per nm²; the site: 1; the bond: to *N (a back bond); the atom's end groups: F; the atom's bonds to the solid: 3)", "what_changes": "the proton's relay", "here": "NH₃"}, {"series": "A molecule breaks one of a surface atom's bonds (the etchant: HF; the proton's relay: NH₃; the surface: β-Si₃N₄(10-10) with 4.5 NH₂ and 4.5 NH per nm²; the site: 1; the bond: to *N (a back bond); the atom's bonds to the solid: 3)", "what_changes": "the atom's end groups", "here": "F"}, {"series": "A molecule breaks one of a surface atom's bonds (the etchant: HF; the proton's relay: NH₃; the atom's end groups: F; the atom's bonds to the solid: 3; the kind of bond: one to the solid)", "what_changes": "the surface and its site, and where an atom has unlike bonds the one that breaks", "here": "β-Si₃N₄(10-10) with 4.5 NH₂ and 4.5 NH per nm²; site 1; (*N)₃SiF; bond to *N (a back bond)"}, {"series": "A molecule breaks one of a surface atom's bonds (the etchant: HF; the proton's relay: NH₃; the surface: β-Si₃N₄(10-10) with 4.5 NH₂ and 4.5 NH per nm²; the site: 1; the atom's end groups at first: F; the kind of bond: one to the solid; the earlier steps' gas: HF)", "what_changes": "the number of earlier steps on that atom", "here": "0, (*N)₃SiF, bond to *N (a back bond)"}], "method": {"slab": "The slab was cut from the bulk crystal, with six planes of Si. Its lowest layers are held at the bulk's places, and their cut bonds are capped with H. Its top was annealed with the learned potential PET-MAD-S 1.6, and r²SCAN+rVV10 then chose among several forms. For this record DFT relaxed all but the 48 held atoms of the slab's 118 (Si₃₆N₅₃H₂₈F), in a periodic cell of 11.56 by 11.56 Å at 98° (1.32 nm²) that is 25 Å high. The cell's sides and the held atoms' places were set beforehand, with our DFT code, another plane-wave PAW code.", "dft": "Plane-wave PAW DFT in VASP 6.6.1, with a cutoff of 500 eV, the Γ point alone, Gaussian smearing of 0.01 eV and a dipole correction. Each gas is one molecule in a box, at the same cutoff. The PAW datasets are VASP's F_GW_new, H_GW, N_GW_new and Si, whose projectors are applied in real space on slabs. Structures were converged on r²SCAN+rVV10's own forces, to 0.03 eV/Å unless a doubt says otherwise, by our optimiser, in which a learned potential only chooses the next point. Each energy is then a single point from a fresh start, with its total moment held at a whole number. Where a closed shell on a slab had orbitals that polarise easily, or a narrow gap, a start with opposed moments was tried too, and a triplet if that won, if the gap was narrow or, in r²SCAN+rVV10, if one atom had filled and empty levels close together. A molecule with a small gap was tried at other total moments. Other methods began from r²SCAN+rVV10's moments, and on a slab kept an open shell's total. The lowest state is given, and that search can miss a lower one. The values in HSE06-D3(BJ), rev-vdW-DF2 and RPBE are such single points on r²SCAN+rVV10's structures, and not those methods' own minima or saddles. RPBE has no dispersion term, so can put a state that dispersion binds, as it does a large adsorbed molecule, far too high. Short launches in RPBE start each run, seed its spins, and print the charges of r²SCAN+rVV10's orbitals, which they then hold still. Their energies and forces, of which VASP can warn, aren't used. HSE06's exact exchange is on VASP's coarser grid (PRECFOCK = Fast), which by an estimate puts about 1% of such cases off by 0.02 to 0.05 eV, or over 10% of a small value.", "search": "Paths were searched with the potential PET-MAD (PET-MAD-S 1.6, learned from r²SCAN without spin), with D3(BJ) added. From 3 choices of reacting atoms it relaxed 162 poses with the bonds half made, tried to climb from 17 of them to saddles, and drove the bonds from 42 other starts, and found 1 path. 3 of the lowest paths were then tried in DFT. The record gives one that runs downhill from the gas if there is one, and otherwise the lowest, preferring those without side reactions. Each saddle has a negative curvature in DFT, and was followed down on both sides. A lower path, or another reaction altogether, may exist. Any barrier between the gas and the path's start wasn't searched for in DFT. Beside those counts, a second search from 28 new starts, with another learned potential, offered DFT two further paths. The path that is given came from it. The lowest product was also sought by a second search, from new starts. Adsorbed forms were then sought again, by 350 relaxations on PET-MAD, this time also keeping those in which a proton passes to a base. Some began on the nearby NH₂ groups, which was only tried for hydrogen halides. DFT relaxed 3 of the new forms.", "clusters": "A value “on a cluster” is the slab's in HSE06-D3(BJ), plus the named method's less HSE06-D3(BJ)'s on H14F2N4Si3, which is cut from each structure around the reacting atoms, with H on its 10 cut bonds. A gas is its own cluster. Those runs are PySCF's, all-electron and scalar-relativistic (X2C), with density fitting and no counterpoise correction. The functionals are in x2c-TZVPPall with added diffuse functions, and the VV10 and rVV10 terms are evaluated on densities that were converged without them. CCSD(T) is on restricted Hartree–Fock orbitals in x2c-TZVPPall, with a frozen core, and without the empty natural orbitals that MP2 and HSE06 hardly fill. MP2 adds those orbitals and the step to x2c-QZVPPall with diffuse functions, without extrapolating. Whatever the cluster leaves out, such as most of a molecule's binding by dispersion, stays the hybrid's. As a test of the cut, the change from r²SCAN+rVV10 to HSE06-D3(BJ) in the barrier differs by 0.01 eV between cluster and slab, or 0% of that value. In six steps of deposition, ωB97M-V's values on a cluster lay a mean 0.07 eV (6%) from its values on the whole slab in our DFT code, mostly binding more, and 0.19 eV (25%) for one adsorption.", "zero_point_terms": "They are harmonic, from the vibrations of 13 atoms at and around the reacting bonds, with all the others held. DFT's are from central differences of 0.03 Å, which soften the turning of an X–H, so that a free H₂'s or HF's reads up to about 200i cm⁻¹. "}, "known_errors": ["Where 17 saddles from the same search were set against experiments, mostly for small molecules on silicon and metals, r²SCAN+rVV10's energy from the gas was off by 0.38 eV on average (70% of their mean size), and too low in 16. Against seven measured activation energies of eliminations from silanes, halodisilanes and germanes in the gas, r²SCAN+rVV10 with zero-point terms was off by 0.18 eV on average (8%), and missed our mark on the changes between like reactions (0.28 eV off, or about 100% of their mean size). On those molecules ωB97M-V (7%) and CCSD(T) (5%) met our marks. The highest step of one atom's removal didn't predict the measured activation energies of eight whole etches of Si and SiO₂, and missed our mark. Three of those, all by halogens or their atoms, had a stage for which no path to a stable product was found, and the other five were off by 0.8 eV on average (about 80%). These checks, and any counts of repeated searches, are from calculations in our DFT code, another code. The quickest 26 of 28 steps that were searched afresh in both codes had the same sort of outcome, though in one a search found only a part of the path. Their r²SCAN+rVV10 barriers and other energies differed by a mean 0.018 eV (under 2%), and by at most 0.05 eV but for two reaction energies (0.13 and 0.28 eV), whose searches probably found different products. The other 2 weren't compared.", "In a random 44 steps with a whole barrier, a harder search from another seed moved that by a mean 0.04 eV (3%), and lowered no highest saddle by over 0.05 eV, but in two it found only a barrier 0.3 or 0.5 eV (5 or 48%) higher. Of eight with a partial or stray path, it lowered one by 1.05 eV (75% of those barriers' mean). Of 11 with no barrier, it gave a saddle in one. ", "Energies are electronic ones, extrapolated to no smearing, with no zero-point, thermal or entropy terms and no spin–orbit coupling. They hold for this slab and coverage, and the slab's size wasn't varied for this case.", "A lower adsorbed form may still lie nearby. "], "reacting_bonds": {"mechanism_searched": "The reacting Si atom gains F, and the N atom from which it parts gains H. The proton goes by way of NH₃, which takes it and gives up one of its own.", "site_and_mechanism": "by a relay", "bonds_to_form": ["Si79–F119", "N121–H120", "N65–H122"], "bonds_to_break": ["F119–H120", "N121–H122", "Si79–N65"]}, "outcome": "Two saddles were found on the path.", "values": [{"quantity": "barrier", "definition": "The energy of saddle 2 less that of the adsorbed complex. It's the path's largest rise from a minimum to a later saddle. The path itself starts 0.06 eV above the latter, and no barrier between those two was calculated.", "eV": {"r²SCAN+rVV10": 1.19, "CCSD(T) on a cluster": 1.3, "HSE06-D3(BJ)": 1.33, "rev-vdW-DF2": 1.21, "RPBE": 1.47, "ωB97M-V on a cluster": 1.27}, "agreement": "The slab's 3 methods with dispersion span 0.14 eV, or 12% of r²SCAN+rVV10's value.", "zero_point_term_to_add_eV": {"r²SCAN+rVV10": 0.02}}, {"quantity": "saddle's energy from the gas", "definition": "The energy of saddle 2 less that of the reactants apart. It's negative where the saddle lies below the gas's level.", "eV": {"r²SCAN+rVV10": -0.3, "CCSD(T) on a cluster": 0.08, "HSE06-D3(BJ)": -0.08, "rev-vdW-DF2": -0.22, "RPBE": 0.76, "ωB97M-V on a cluster": -0.04}, "agreement": "The slab's 3 methods with dispersion agree on the sign, and span 0.22 eV, or 73% of r²SCAN+rVV10's value. RPBE, without dispersion, has the opposite sign to r²SCAN+rVV10. CCSD(T) on a cluster has the opposite sign to r²SCAN+rVV10.", "zero_point_term_to_add_eV": {"r²SCAN+rVV10": 0.16}}, {"quantity": "reverse barrier", "definition": "The energy of saddle 2 less that of the path's end. It's the largest such rise on the way back from the path's end.", "eV": {"r²SCAN+rVV10": 0.56, "CCSD(T) on a cluster": 0.76, "HSE06-D3(BJ)": 0.59, "rev-vdW-DF2": 0.51, "RPBE": 0.82, "ωB97M-V on a cluster": 0.7}, "agreement": "The slab's 3 methods with dispersion span 0.08 eV, or 14% of r²SCAN+rVV10's value.", "zero_point_term_to_add_eV": {"r²SCAN+rVV10": -0.03}}, {"quantity": "adsorption energy", "definition": "The energy of the adsorbed complex less that of the reactants apart. It's negative where the gas binds, before it reacts. Only places near the reacting sites were searched.", "eV": {"r²SCAN+rVV10": -1.49, "CCSD(T) on a cluster": -1.22, "HSE06-D3(BJ)": -1.41, "rev-vdW-DF2": -1.43, "RPBE": -0.71, "ωB97M-V on a cluster": -1.3}, "agreement": "The slab's 3 methods with dispersion agree on the sign, and span 0.08 eV, or 5% of r²SCAN+rVV10's value. RPBE, without dispersion, has the same sign as r²SCAN+rVV10.", "zero_point_term_to_add_eV": {"r²SCAN+rVV10": 0.14}}, {"quantity": "reaction energy", "definition": "The energy of the products apart less that of the reactants apart. It's negative where the step releases energy. The surface after was relaxed from this path's end, and may not be in its lowest form.", "eV": {"r²SCAN+rVV10": -0.41, "CCSD(T) on a cluster": -0.23, "HSE06-D3(BJ)": -0.22, "rev-vdW-DF2": -0.3, "RPBE": 0.0, "ωB97M-V on a cluster": -0.28}, "agreement": "The slab's 3 methods with dispersion agree on the sign, and span 0.19 eV, or 46% of r²SCAN+rVV10's value.", "zero_point_term_to_add_eV": {"r²SCAN+rVV10": 0.12}}, {"quantity": "reaction energy to the lowest product found", "definition": "The same equation's energy, to the lowest product of a separate search over sites and conformers, which a learned potential proposed and DFT relaxed. No path to that product was calculated. This case's series take this value. Its route or site: by a relay. In it N65 is bonded to H122, Si59 and Si58; Si79 is bonded to F119, F118, N69 and N67; F119 is bonded to Si79; H122 is bonded to N65.", "eV": {"r²SCAN+rVV10": -0.69, "HSE06-D3(BJ)": -0.49, "rev-vdW-DF2": -0.61, "RPBE": -0.3}, "agreement": "The slab's 3 methods with dispersion agree on the sign, and span 0.20 eV, or 29% of r²SCAN+rVV10's value. RPBE, without dispersion, has the same sign as r²SCAN+rVV10."}, {"quantity": "reaction energy before anything leaves", "definition": "The energy of the path's end less that of the reactants apart.", "eV": {"r²SCAN+rVV10": -0.86, "CCSD(T) on a cluster": -0.68, "HSE06-D3(BJ)": -0.67, "rev-vdW-DF2": -0.73, "RPBE": -0.06, "ωB97M-V on a cluster": -0.73}, "agreement": "The slab's 3 methods with dispersion agree on the sign, and span 0.19 eV, or 22% of r²SCAN+rVV10's value. RPBE, without dispersion, has the same sign as r²SCAN+rVV10.", "zero_point_term_to_add_eV": {"r²SCAN+rVV10": 0.19}}, {"quantity": "desorption energy of what leaves", "definition": "The energy of the products apart less that of the path's end. It includes the surface's relaxation afterwards, and no barrier to it was searched for. In r²SCAN+rVV10 its surface after the step lies 0.28 eV above the lowest product found, so a better way to the gas may need up to that much less.", "eV": {"r²SCAN+rVV10": 0.45, "CCSD(T) on a cluster": 0.45, "HSE06-D3(BJ)": 0.45, "rev-vdW-DF2": 0.43, "RPBE": 0.06, "ωB97M-V on a cluster": 0.45}, "agreement": "The slab's 3 methods with dispersion agree on the sign, and span 0.02 eV, or 4% of r²SCAN+rVV10's value. RPBE, without dispersion, has the same sign as r²SCAN+rVV10.", "zero_point_term_to_add_eV": {"r²SCAN+rVV10": -0.06}}], "rate_constants": {"about": "log₁₀ of rates in s⁻¹ over one saddle at one site, by harmonic transition-state theory. Each takes its method's energies, and r²SCAN+rVV10's quantum vibrations of the atoms that the zero-point terms cover, with those under 50 cm⁻¹ raised to that. The spread is that of the methods with dispersion. It isn't the whole error, since tunnelling, other paths, anharmonic motion and the other atoms' entropy are left out. None is given where a barrier is too low for the theory, or from a molecule that the method binds by under 3kT. They haven't been checked against measurements, and aren't rates of growth or etching.", "tables": [{"of": "From the adsorbed complex over saddle 2. The molecule can desorb instead, so this doesn't rank gases by how readily they react.", "rates": [{"celsius": 25, "log10_per_second": {"r²SCAN+rVV10": -8.4, "CCSD(T) on a cluster": -10.3, "HSE06-D3(BJ)": -10.7, "rev-vdW-DF2": -8.8, "RPBE": -13.1, "ωB97M-V on a cluster": -9.7}, "spread_in_decades": 2.3}, {"celsius": 250, "log10_per_second": {"r²SCAN+rVV10": 0.3, "CCSD(T) on a cluster": -0.8, "HSE06-D3(BJ)": -1.0, "rev-vdW-DF2": 0.1, "RPBE": -2.4, "ωB97M-V on a cluster": -0.4}, "spread_in_decades": 1.3}, {"celsius": 600, "log10_per_second": {"r²SCAN+rVV10": 5.0, "CCSD(T) on a cluster": 4.3, "HSE06-D3(BJ)": 4.2, "rev-vdW-DF2": 4.8, "RPBE": 3.4, "ωB97M-V on a cluster": 4.5}, "spread_in_decades": 0.8}]}, {"of": "Backwards from the path's end over saddle 2. The molecule can desorb instead, so this doesn't rank gases by how readily they react.", "rates": [{"celsius": 25, "log10_per_second": {"r²SCAN+rVV10": 2.9, "CCSD(T) on a cluster": -0.4, "HSE06-D3(BJ)": 2.5, "rev-vdW-DF2": 3.8, "RPBE": null, "ωB97M-V on a cluster": 0.6}, "spread_in_decades": 4.2}, {"celsius": 250, "log10_per_second": {"r²SCAN+rVV10": 6.6, "CCSD(T) on a cluster": 4.7, "HSE06-D3(BJ)": 6.3, "rev-vdW-DF2": 7.1, "RPBE": null, "ωB97M-V on a cluster": 5.3}, "spread_in_decades": 2.4}, {"celsius": 600, "log10_per_second": {"r²SCAN+rVV10": 8.5, "CCSD(T) on a cluster": 7.4, "HSE06-D3(BJ)": 8.4, "rev-vdW-DF2": 8.8, "RPBE": null, "ωB97M-V on a cluster": 7.7}, "spread_in_decades": 1.4}]}]}, "notes": ["Where two minima follow each other on the path, the saddle between them wasn't located. They can differ in conformation or in bonding."], "states": {"about": "All of these are r²SCAN+rVV10's, unless a key names another method. An atom's number is its place in the cell, and a bonded neighbour is any atom within about 1.3 times the sum of the covalent radii, which at a saddle can be a mere contact. Energies count from the surface before the step, with any arriving gas far away. An imaginary wavenumber is from DFT's curvature along a direction that the optimiser's model gave, so its size is roughly a lower limit. Stiff vibrations are the harmonic ones above 1300 cm⁻¹, of the atoms around the reacting bonds alone. A slab's gap and edges are those of the whole thin slab at its k-points, surface states and underside included, so they aren't the material's own. Where a molecule has no bound empty level, its LUMO is a state of its box. The dipole is the whole cell's, and is positive where its positive end is on top. Bader's charges are from VASP's smooth valence density, in basins that critic2 found, and in tests lay up to 0.23 e from those of our DFT code (about 6% of Si's, and 10% of H's). ", "in_order": [{"state": "the surface before the step", "is": "a minimum", "lengths_Å": {"Si79–N65": 1.71}, "bonded_neighbours_Å": {"N65": "Si79 1.71, Si59 1.74, Si58 1.74", "Si79": "F118 1.62, N69 1.70, N67 1.71, N65 1.71"}, "bader_charges_e": {"N65": -2.32, "Si79": 3.14}, "gap_eV": {"r²SCAN+rVV10": 4.27, "HSE06-D3(BJ)": 4.85}, "band_edges_from_the_vacuum_eV": {"r²SCAN+rVV10": {"highest_filled": -5.01, "lowest_empty": -0.74}, "HSE06-D3(BJ)": {"highest_filled": -5.67, "lowest_empty": -0.82}}, "dipole_e_Å": 0.5}, {"state": "the first arriving gas", "is": "a molecule of HF", "lengths_Å": {"F119–H120": 0.92}, "stiff_vibrations_per_cm": [4055], "bonded_neighbours_Å": {"F119": "H120 0.92", "H120": "F119 0.92"}, "bader_charges_e": {"F119": -0.77, "H120": 0.77}, "homo_lumo_gap_eV": {"r²SCAN+rVV10": 9.72, "HSE06-D3(BJ)": 10.73}}, {"state": "the second arriving gas", "is": "a molecule of NH₃", "lengths_Å": {"N121–H122": 1.01}, "stiff_vibrations_per_cm": [1663, 1665, 3449, 3570, 3574], "bonded_neighbours_Å": {"N121": "H123 1.01, H122 1.01, H124 1.01", "H122": "N121 1.01"}, "bader_charges_e": {"N121": -1.23, "H122": 0.41}, "homo_lumo_gap_eV": {"r²SCAN+rVV10": 6.21, "HSE06-D3(BJ)": 6.75}}, {"state": "the adsorbed complex", "is": "a minimum off the path, the lowest that was found with the gas whole, which may lie at another site", "energy_eV": -1.49, "lengths_Å": {"N121–H120": 1.31, "F119–H120": 1.12, "N121–H122": 1.04, "H122–N104": 1.92, "F119–H100": 1.96}, "stiff_vibrations_per_cm": [1355, 1419, 1504, 1659, 1700, 3025, 3457, 3553], "bonded_neighbours_Å": {"H100": "N76 1.02", "N104": "H111 1.01, H114 1.02, Si81 1.74", "F119": "H120 1.12", "H120": "F119 1.12, N121 1.31", "N121": "H123 1.01, H124 1.02, H122 1.04, H120 1.31", "H122": "N121 1.04"}, "bader_charges_e": {"H100": 0.49, "N104": -1.66, "F119": -0.81, "H120": 0.66, "N121": -1.31, "H122": 0.54, "sum over the atoms from the gas": -0.03}, "gap_eV": {"r²SCAN+rVV10": 4.14, "HSE06-D3(BJ)": 4.67}, "dipole_e_Å": 0.62}, {"state": "the path's start", "is": "a minimum", "energy_eV": -1.43, "lengths_Å": {"Si79–F119": 4.27, "N121–H120": 1.33, "N65–H122": 2.91, "F119–H120": 1.11, "N121–H122": 1.03, "Si79–N65": 1.72}}, {"state": "saddle 1", "is": "a saddle", "energy_eV": -0.34, "lengths_Å": {"Si79–F119": 2.1, "N121–H120": 1.07, "N65–H122": 2.88, "F119–H120": 1.5, "N121–H122": 1.05, "Si79–N65": 1.76}, "angles_deg": {"H120–F119–Si79": 100, "N65–Si79–F119": 77, "F119–H120–N121": 166, "H122–N121–H120": 107, "N121–H122–N65": 94, "Si79–N65–H122": 103}, "bonded_neighbours_Å": {"N65": "Si58 1.71, Si59 1.75, Si79 1.76", "Si79": "F118 1.64, F119 2.10, N67 1.73, N65 1.76, N69 1.78", "F119": "Si79 2.10", "H120": "N121 1.07", "N121": "H123 1.01, H122 1.05, H124 1.06, H120 1.07", "H122": "N121 1.05"}, "bader_charges_e": {"N65": -2.29, "Si79": 3.14, "F119": -0.84, "H120": 0.6, "N121": -1.38, "H122": 0.54}, "gap_eV": {"r²SCAN+rVV10": 3.84, "HSE06-D3(BJ)": 4.36}, "dipole_e_Å": 0.88}, {"state": "intermediate 1", "is": "a minimum", "energy_eV": -0.57, "lengths_Å": {"Si79–F119": 1.67, "N121–H120": 1.02, "N65–H122": 2.86, "F119–H120": 1.89, "N121–H122": 1.08, "Si79–N65": 1.92}}, {"state": "intermediate 2", "is": "a minimum", "energy_eV": -0.57, "lengths_Å": {"Si79–F119": 1.67, "N121–H120": 1.01, "N65–H122": 2.95, "F119–H120": 3.43, "N121–H122": 1.02, "Si79–N65": 1.92}}, {"state": "saddle 2", "is": "a saddle", "energy_eV": -0.3, "lengths_Å": {"Si79–F119": 1.6, "N121–H120": 1.01, "N65–H122": 1.52, "F119–H120": 2.58, "N121–H122": 1.16, "Si79–N65": 2.47}, "angles_deg": {"H120–F119–Si79": 144, "N65–Si79–F119": 78, "F119–H120–N121": 76, "H122–N121–H120": 114, "N121–H122–N65": 165, "Si79–N65–H122": 90}, "stiff_vibrations_per_cm": [1335, 1495, 1612, 1676, 1776, 3242, 3377, 3566], "bonded_neighbours_Å": {"N65": "Si59 1.70, Si58 1.71", "Si79": "F119 1.60, F118 1.67, N67 1.71, N69 1.72", "F119": "Si79 1.60", "H120": "N121 1.01", "N121": "H120 1.01, H123 1.02, H124 1.03, H122 1.16", "H122": "N121 1.16"}, "bader_charges_e": {"N65": -2.15, "Si79": 3.15, "F119": -0.86, "H120": 0.47, "N121": -1.32, "H122": 0.53}, "gap_eV": {"r²SCAN+rVV10": 3.9, "HSE06-D3(BJ)": 4.43}, "dipole_e_Å": 0.83}, {"state": "the path's end", "is": "a minimum", "energy_eV": -0.86, "lengths_Å": {"Si79–F119": 1.59, "N121–H120": 1.01, "N65–H122": 1.02, "F119–H120": 3.96, "N121–H122": 2.46, "Si79–N65": 2.82}, "stiff_vibrations_per_cm": [1652, 1685, 3345, 3421, 3489, 3547], "bonded_neighbours_Å": {"N65": "H122 1.02, Si58 1.73, Si59 1.73", "Si79": "F119 1.59, F118 1.62, N67 1.71, N69 1.71", "F119": "Si79 1.59", "H120": "N121 1.01", "N121": "H120 1.01, H124 1.02, H123 1.02", "H122": "N65 1.02"}, "bader_charges_e": {"N65": -2.0, "Si79": 3.17, "F119": -0.86, "H120": 0.4, "N121": -1.29, "H122": 0.46}, "gap_eV": {"r²SCAN+rVV10": 4.0, "HSE06-D3(BJ)": 4.6}, "dipole_e_Å": 0.58}, {"state": "the surface after the step", "is": "a minimum", "lengths_Å": {"Si79–F119": 1.6, "N65–H122": 1.02, "Si79–N65": 2.83}, "stiff_vibrations_per_cm": [3434], "bonded_neighbours_Å": {"N65": "H122 1.02, Si59 1.72, Si58 1.73", "Si79": "F119 1.60, F118 1.62, N67 1.71, N69 1.71", "F119": "Si79 1.60", "H122": "N65 1.02"}, "bader_charges_e": {"N65": -2.0, "Si79": 3.17, "F119": -0.86, "H122": 0.46}, "gap_eV": {"r²SCAN+rVV10": 4.17, "HSE06-D3(BJ)": 4.78}, "band_edges_from_the_vacuum_eV": {"r²SCAN+rVV10": {"highest_filled": -4.94, "lowest_empty": -0.76}, "HSE06-D3(BJ)": {"highest_filled": -5.6, "lowest_empty": -0.82}}, "dipole_e_Å": 0.51}, {"state": "the leaving gas", "is": "a molecule of NH₃", "lengths_Å": {"N121–H120": 1.01}, "stiff_vibrations_per_cm": [1663, 1665, 3450, 3571, 3574], "bonded_neighbours_Å": {"H120": "N121 1.01", "N121": "H123 1.01, H124 1.01, H120 1.01"}, "bader_charges_e": {"H120": 0.41, "N121": -1.23}, "homo_lumo_gap_eV": {"r²SCAN+rVV10": 6.21, "HSE06-D3(BJ)": 6.75}}]}, "structures": {"about": "Positions in Å of the reacting groups and the atoms that hold them, with the vacuum along +z. The minima and saddles are r²SCAN+rVV10's. The slab is periodic in its plane, so two bonded atoms may be printed a cell apart.", "the path's start": "Si58 -1.38 8.37 11.66; Si59 0.80 6.44 11.67; N65 0.26 8.03 12.15; N67 2.95 8.87 12.36; N69 0.76 10.79 12.38; Si79 1.33 9.22 12.78; F118 1.28 9.10 14.38; F119 0.69 5.64 15.01; H120 -0.09 6.42 15.08; N121 -1.08 7.29 15.05; H122 -1.60 7.10 14.17; H123 -1.72 7.20 15.83; H124 -0.77 8.26 15.00", "saddle 1": "Si58 -1.36 8.40 11.62; Si59 0.84 6.50 11.69; N65 0.26 8.11 12.08; N67 2.96 8.85 12.41; N69 0.75 10.75 12.35; Si79 1.35 9.18 12.96; F118 1.51 9.74 14.49; F119 1.26 7.46 14.17; H120 -0.14 7.58 14.69; N121 -1.17 7.83 14.84; H122 -1.71 7.40 14.05; H123 -1.51 7.51 15.74; H124 -1.22 8.89 14.78", "saddle 2": "Si58 -1.35 8.35 11.66; Si59 0.78 6.49 11.68; N65 0.20 7.98 12.26; N67 3.00 8.88 12.41; N69 0.78 10.81 12.44; Si79 1.73 9.64 13.27; F118 2.61 10.69 14.23; F119 1.19 8.85 14.56; H120 -0.47 7.05 15.37; N121 -0.96 7.51 14.61; H122 -0.32 7.61 13.64; H123 -1.78 7.00 14.27; H124 -1.16 8.49 14.85", "the path's end": "Si58 -1.41 8.36 11.66; Si59 0.80 6.42 11.65; N65 0.19 7.95 12.18; N67 3.04 8.97 12.50; N69 0.85 10.87 12.51; Si79 1.88 9.84 13.41; F118 2.70 10.79 14.42; F119 1.16 8.91 14.50; H120 -1.36 6.18 15.85; N121 -0.91 6.63 15.06; H122 0.11 7.86 13.19; H123 -1.61 6.72 14.31; H124 -0.70 7.58 15.36"}, "run_times": ["search for the lowest product with the learned potential PET-MAD and D3(BJ), 2 runs (120 to 124 atoms): 518 to 775 s each on 16 vCPUs (AMD EPYC).", "search for the step's paths with the learned potential PET-MAD and D3(BJ) (124 atoms): 9,475 s on 16 vCPUs (AMD EPYC).", "starts for a second search with the learned potential PET-MAD and D3(BJ) (124 atoms): 550 s on 8 vCPUs (AMD EPYC).", "searches for saddles and their ends with a learned potential, and not DFT (124 atoms): 200 s on one shared H100.", "single points on a second search's paths with the learned potential PET-MAD and D3(BJ) (124 atoms): 257 s on 4 vCPUs (AMD EPYC).", "first guesses at the step's saddles with the learned potential PET-MAD and D3(BJ) (120 atoms): 334 s on 16 vCPUs (Intel Xeon).", "relaxations with a learned potential, and not DFT (120 atoms): 54 s on one shared H100.", "checks of the proposed structures with the learned potential PET-MAD and D3(BJ) (120 atoms): 35 s on 8 vCPUs (AMD EPYC).", "search for adsorbed complexes with the learned potential PET-MAD and D3(BJ), 3 runs (124 atoms): 663 to 949 s each on 16 vCPUs (AMD EPYC, Intel Xeon).", "single points of a molecule or a capped cluster in HSE06-D3(BJ), ωB97M-V, r²SCAN+rVV10, in a triple-zeta basis, in PySCF, 9 runs (2 to 23 atoms): 10 to 202 s each on 8 vCPUs (AMD EPYC, Intel Xeon).", "CCSD(T) of a molecule or a capped cluster in a triple-zeta basis, with MP2 in a quadruple-zeta one, in PySCF, 6 runs (17 to 23 atoms): 231 to 1,580 s each on 16 vCPUs (AMD EPYC, Intel Xeon).", "CCSD(T) of a molecule or a capped cluster in a triple-zeta basis, with MP2 in a quadruple-zeta one, in PySCF, 3 runs (2 to 4 atoms): 8 to 10 s each on 8 vCPUs (AMD EPYC, Intel Xeon)."]}